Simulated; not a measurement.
{"formula": "C8H17N3O5", "space_group": "P2_1", "property": "relaxed structure and formation energy", "method": {"name": "r²SCAN+rVV10", "program": "dft", "known_error": "On molecular and organic crystals with hydrogen in our tests, none with a Hubbard U, it put 14 formation energies 0.1 eV per atom below their measured enthalpies, and made volumes 5% too small, on average. Its competing phases and elements may have used any of our builds. Put on one zero, their energies agreed within 0.13 meV per atom in nine of ten, but about one magnetic run in fifty ended in another state."}, "notes": ["A learned potential took the relaxation's first steps, and DFT finished it. No distortion of lower symmetry was looked for, except any that an order of spins or orbitals brings, so the crystal may be unstable against one.", "The hull is built from a list of measured and predicted phases of these elements, in the same method. Most of those were relaxed by a learned potential and then loosely by DFT, which in a few left the potential's cell as it was.", "The formation energy leaves out zero-point energy, which matters with so much hydrogen, and in our tests those of compounds rich in N–H bonds lay 0.06 to 0.19 eV per atom below their measured enthalpies.", "The cohesive energy is relative to free atoms, and not to free molecules.", "An organic compound can lie far above the hull and still keep, since its bonds change only over high barriers.", "The groups are judged by their atoms' distances, and leave out bonds to metals.", "A label such as C1 counts that element's sites, in the structure's order.", "The formation energy is relative to graphite, H₂ molecules, O₂ molecules and N₂ molecules.", "Our list of phases has no other structure of this formula, so none was compared.", "In a crystal of molecules, the gap in r²SCAN+rVV10 was typically 35 to 45% narrower than by G₀W₀ in our tests."], "values": {"formation_energy_eV_per_atom": -0.499, "energy_above_hull_meV_per_atom": 105, "cohesive_energy_eV_per_atom": 4.44, "band_gap_eV": 5.15, "gap_is_direct": false, "least_direct_gap_eV": 5.2, "density_g_per_cm3": 1.43, "volume_Å3_per_atom": 8.29, "magnetic_order": "none", "covalent_groups_of_non_metals_per_formula_unit": {"C8H15N3O4": 1, "H2O": 1}, "dimensions_of_bonding": 0, "is_polar": true, "nearest_neighbours_Å": {"H–O": 0.97, "H–N": 1.02, "C–H": 1.09, "C–O": 1.24}, "neighbours": {"C1 and C2": "3 H at 1.09 Å and 1 C at 1.51 to 1.53 Å", "C3 and C5": "1 H at 1.09 Å, 1 N at 1.46 to 1.48 Å and 2 C at 1.51 to 1.53 Å", "C4 and C8": "1 O at 1.24 to 1.25 Å, 1 N at 1.33 Å (O–C–N 122 to 123°) and 1 C at 1.52 to 1.53 Å", "C6": "2 H at 1.09 Å (108° apart), 1 N at 1.44 Å and 1 C at 1.53 Å (N–C–C 112°)", "C7": "2 O at 1.26 Å (124° apart) and 1 C at 1.53 Å", "H1 and H4": "1 O at 0.97 Å, facing 1 O at 1.75 to 1.79 Å (O–H···O 161 to 171°)", "H2, H3, H5, H6, H7, H8, H10, H11, H12 and H15": "1 C at 1.09 Å", "H9, H14, H16 and H17": "1 N at 1.02 to 1.04 Å, facing 1 O at 1.76 to 1.87 Å (N–H···O 149 to 158°)", "H13": "1 N at 1.05 Å, facing 1 O at 1.70 Å (N–H···O 172°)", "O1": "2 H at 0.97 Å (108° apart)", "O2, O3, O4 and O5": "1 C at 1.24 to 1.26 Å", "N1 and N2": "1 H at 1.02 Å and 2 C at 1.33 to 1.46 Å (C–N–C 120 to 121°)", "N3": "3 H (1 at 1.03, 1 at 1.04 and 1 at 1.05 Å) and 1 C at 1.48 Å"}, "lowest_mixture_of_other_formulas": [{"formula": "NH3·H2O", "space_group": "Pbca", "share_of_atoms": 0.424, "formation_energy_eV_per_atom": -0.675}, {"formula": "(NH4)2CO3·H2O", "space_group": "Pnma", "share_of_atoms": 0.258, "formation_energy_eV_per_atom": -0.855, "structure_is_from": "OQMD"}, {"formula": "C", "share_of_atoms": 0.227}, {"formula": "H2O", "space_group": "R-3", "share_of_atoms": 0.091, "formation_energy_eV_per_atom": -1.067, "structure_is_from": "the Materials Project"}], "energy_above_that_mixture_meV_per_atom": 105}, "structure": {"cell": {"a": 10.041, "b": 4.69, "c": 11.891, "beta": 102.26}, "sites": [["C", "2a", 0.1153, 0, 0.1369], ["C", "2a", 0.1963, 0.1177, 0.8124], ["C", "2a", 0.2378, 0.8319, 0.2035], ["C", "2a", 0.261, 0.0106, 0.3977], ["C", "2a", 0.2901, 0.901, 0.7754], ["C", "2a", 0.3334, 0.2131, 0.4914], ["C", "2a", 0.3333, 0.7517, 0.1244], ["C", "2a", 0.3509, 0.9666, 0.6712], ["H", "2a", -0.0041, 0.5429, 0.5797], ["H", "2a", 0.0479, 0.0579, 0.1941], ["H", "2a", 0.0582, 0.8696, 0.0671], ["H", "2a", 0.1066, 0.6984, 0.5254], ["H", "2a", 0.1094, 0.1629, 0.7426], ["H", "2a", 0.1497, 0.1939, 0.1006], ["H", "2a", 0.1568, 0.0316, 0.8842], ["H", "2a", 0.2013, 0.6329, 0.2345], ["H", "2a", 0.2119, 0.2888, 0.6122], ["H", "2a", 0.2331, 0.7044, 0.7513], ["H", "2a", 0.2494, 0.3155, 0.8417], ["H", "2a", 0.3058, 0.4306, 0.4625], ["H", "2a", 0.3662, 0.747, 0.9411], ["H", "2a", 0.4003, 0.0886, 0.2991], ["H", "2a", 0.4435, 0.1929, 0.5025], ["H", "2a", 0.4615, 0.0144, 0.896], ["H", "2a", 0.4671, 0.6769, 0.8491], ["O", "2a", 0.0929, 0.5831, 0.5901], ["O", "2a", 0.157, 0.8768, 0.4084], ["O", "2a", 0.2837, 0.6009, 0.0385], ["O", "2a", 0.4475, 0.8218, 0.6539], ["O", "2a", 0.4549, 0.8407, 0.1475], ["N", "2a", 0.2917, 0.1677, 0.5986], ["N", "2a", 0.3103, 0.9915, 0.3029], ["N", "2a", 0.4046, 0.8319, 0.8727]], "relaxed_in": "r²SCAN+rVV10", "before_relaxation": {"source": "a measured one from the Crystallography Open Database", "space_group": "P2_1", "cell": {"a": 10.207, "b": 4.78, "c": 11.955, "beta": 101.39}, "sites": [["C", "2a", 0.1218, 0, 0.14], ["C", "2a", 0.2042, 0.1197, 0.8162], ["C", "2a", 0.2413, 0.8343, 0.206], ["C", "2a", 0.2623, 0.0085, 0.3993], ["C", "2a", 0.2928, 0.9001, 0.777], ["C", "2a", 0.3346, 0.2054, 0.4924], ["C", "2a", 0.3367, 0.756, 0.1272], ["C", "2a", 0.352, 0.9627, 0.6716], ["H", "2a", 0.0014, 0.5398, 0.5823], ["H", "2a", 0.0564, 0.0478, 0.1958], ["H", "2a", 0.0674, 0.8728, 0.0733], ["H", "2a", 0.1052, 0.6848, 0.5332], ["H", "2a", 0.1213, 0.1708, 0.7497], ["H", "2a", 0.1568, 0.1888, 0.1066], ["H", "2a", 0.1678, 0.0458, 0.8859], ["H", "2a", 0.2048, 0.6378, 0.2378], ["H", "2a", 0.2146, 0.2718, 0.6136], ["H", "2a", 0.2349, 0.7058, 0.7565], ["H", "2a", 0.2587, 0.3098, 0.8406], ["H", "2a", 0.3045, 0.4208, 0.4638], ["H", "2a", 0.37, 0.7568, 0.9386], ["H", "2a", 0.3993, 0.0758, 0.3025], ["H", "2a", 0.4419, 0.1818, 0.5017], ["H", "2a", 0.4635, 0.0128, 0.8937], ["H", "2a", 0.4672, 0.6768, 0.8463], ["O", "2a", 0.0942, 0.5732, 0.5915], ["O", "2a", 0.16, 0.8797, 0.4111], ["O", "2a", 0.289, 0.6095, 0.0417], ["O", "2a", 0.4465, 0.8211, 0.6535], ["O", "2a", 0.456, 0.8408, 0.1503], ["N", "2a", 0.2931, 0.1602, 0.5998], ["N", "2a", 0.3117, 0.9908, 0.3047], ["N", "2a", 0.4063, 0.8293, 0.8714]]}}, "measured": ["Measured at 20 K: a = 10.207 Å, b = 4.780 Å, c = 11.955 Å and β = 101.39° (Jha et al., Acta Crystallographica B, 2020; COD 2022071). The relaxed volume is 4.3% smaller. In the measured cell, the relaxed fractional coordinates put every atom but H within 0.09 Å of its measured place, and every H within 0.14 Å. A measured place of H is often rough, above all where it was found with X-rays, which hardly see H and put it too near the atom that it is bonded to."], "notes_on_the_results": {"notes": ["The strongest bonds, judged by their lengths, form separate C₈H₁₅O₄N₃ and H₂O groups, and the shortest contact between those is H–O at 1.70 Å. That joins two of one kind of part, and not parts of different kinds. Between atoms other than H it is O–O at 2.69 Å.", "No moments survive from a start with parallel spins.", "The band gap is indirect, from a point near k = (0, 0.41, 0.5) to a point near k = (0.2, 0, 0.2). The least direct gap lies at a point near k = (0.12, 0, 0.24). Here k is in the reciprocal axes of the conventional cell."]}, "run_times": {"relaxation_and_ground_state": ["The learned potential PET-MAD, first guess at the structure, which DFT may not use (66 atoms): 30 s on 4 vCPUs (Intel Xeon).", "r²SCAN+rVV10 single point (66 atoms, 18 k-points, spin-polarised): 21 s on 16 vCPUs (AMD EPYC).", "r²SCAN+rVV10 relaxation, 2 runs (66 atoms): 24 s (84 k-points, 2 steps) and 37 s (18 k-points, 15 steps) on 16 vCPUs (AMD EPYC).", "r²SCAN+rVV10 single point with band energies, 2 runs (66 atoms, 18 k-points): 14 s (bands at 26 k-points) and 33 s (bands at 62 k-points) on 16 vCPUs (AMD EPYC).", "Together these used 36 vCPU-minutes."]}}